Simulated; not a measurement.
{"formula": "C13H8ClCuN5O", "space_group": "P2_1/m", "property": "band gap", "method": {"name": "HSE06, without phonons or spin–orbit coupling", "program": "dft", "known_error": "In our tests on nine magnetic oxides of copper, HSE06's gap was always wider than the measured one, by 1.4 eV on average."}, "notes": ["Excitations within a partly filled d shell can absorb light far below this gap.", "Coordinates of k are in the reciprocal axes of the conventional cell.", "The remaining notes are on the crystal's structure and ground state.", "r²SCAN binds monovalent Cu in halides too weakly against divalent Cu and the metal, by 0.3 to 0.5 eV for each Cu atom in our tests against measurement. So it makes the real CuCl, CuBr and CuI unstable, and halides with less Cu too stable.", "r²SCAN+rVV10 can choose the wrong magnetic order, or give one to a crystal that really has none."], "caution": "The crystal's structure or ground state is in some doubt; see the notes after the results.", "values": {"band_gap_eV": 3.43, "gap_type": "indirect", "valence_top_at": "zone-boundary point k = (0.5, 0, −0.5)", "conduction_bottom_at": "Γ", "least_direct_gap_eV": 3.61, "least_direct_gap_at": "Γ", "sizes_of_the_largest_moments_within_atomic_spheres_μB": {"Cu": 0.69}}, "structure": {"cell": {"a": 3.66, "b": 13.648, "c": 11.7, "beta": 94.7}, "sites": [["Cu", "2e", 0.0939, 0.25, 0.1739], ["C", "2e", 0.5941, 0.25, 0.5203], ["C", "4f", 0.0257, 0.0908, 0.735], ["C", "4f", 0.0766, 0.5797, 0.6953], ["C", "4f", 0.1186, 0.5665, 0.1627], ["C", "4f", 0.1258, 0.0165, 0.6625], ["C", "4f", 0.1625, 0.0317, 0.136], ["C", "4f", 0.1778, 0.6657, 0.6283], ["O", "2e", 0.4533, 0.25, 0.612], ["N", "2e", 0.9005, 0.25, 0.3197], ["N", "4f", 0.0677, 0.1032, 0.2051], ["N", "4f", 0.3282, 0.6605, 0.5314], ["H", "4f", 0.0667, 0.1661, 0.7107], ["H", "4f", 0.2, 0.6226, 0.1043], ["H", "4f", 0.2466, 0.033, 0.5831], ["H", "4f", 0.2786, 0.0555, 0.0583], ["Cl", "2e", 0.4736, 0.25, 0.034]], "relaxed_in": "r²SCAN+rVV10", "starting_structure": "a measured one from the Crystallography Open Database"}, "ground_state": {"method": "r²SCAN+rVV10", "program": "dft", "energy_above_hull_meV_per_atom": 219, "band_gap_eV": 1.68, "magnetic_order": "antiferromagnetic", "kind_of_order_is_decided_in_this_method": false}, "notes_on_the_results": {"notes": ["The remaining notes are on the crystal's structure and ground state.", "The magnetic order is undecided, since the lowest states are too close to rank with confidence.", "The gap depends on the order: in r²SCAN+rVV10 and on the same k-points, another state, with a net moment of 1.0 μB per formula unit, has a gap that is 0.11 eV narrower."]}, "run_times": {"this_property": ["HSE06 single point with band energies (58 atoms, 12 k-points, bands at 5 k-points, spin-polarised): 86 s on 32 vCPUs (AMD EPYC)."]}}